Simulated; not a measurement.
{"series": "Ions by the loss of Cl from InF₃₋ₙClₙ, in the gas", "what_changes": "the number of F ligands that Cl replaces, n", "about": "These values are gathered from the members' own records, and the series may have further members that aren't given here. A pair of members is compared in the methods that have both. The methods disagree on it if two put it in opposite orders, each by more than any stated margin, and it's otherwise too close to tell if one is within that margin. Signs are counted likewise. A percentage is null where the mean size is within the margin. Agreement between methods doesn't show that they're right.", "quantities": [{"quantity": "the threshold at 0 K of dissociative attachment, with the electron on what is lost, in eV", "methods_and_checks": ["A threshold is the least energy that an electron has to bring for the parts at rest, with no barrier or resonance calculated, and a negative one means that the step gives out energy. Single points in PySCF, in a triple-zeta basis with diffuse functions (quadruple zeta for CCSD(T)), on ωB97X-D3(BJ) structures, with a shared spin–orbit shift and, unless the value is vertical, zero-point energy. A member may never have been made. Each ion has the lowest form that any start reached. Other isomers weren't searched for, and may lie lower. Thresholds of attachment aren't checked against measurements."], "members": [{"member": "e⁻ + InF2Cl → InF2 + Cl⁻", "ωB97M-V": 0.03, "PBE0-D3(BJ)": 0.0, "r²SCAN-D4": -0.04, "B2GP-PLYP-D3(BJ)": 0.03, "CCSD(T)": 0.1}, {"member": "e⁻ + InFCl2 → InFCl + Cl⁻", "ωB97M-V": 0.07, "PBE0-D3(BJ)": 0.04, "r²SCAN-D4": 0.0, "B2GP-PLYP-D3(BJ)": 0.06, "CCSD(T)": 0.13}, {"member": "e⁻ + InCl3 → InCl2 + Cl⁻", "ωB97M-V": 0.1, "PBE0-D3(BJ)": 0.07, "r²SCAN-D4": 0.03, "B2GP-PLYP-D3(BJ)": 0.08, "CCSD(T)": 0.15}], "agreement": {"margin": 0.05, "all methods": {"on_each_member's_sign": {"agree": 0, "disagree": 0, "too_close_to_tell": 3}, "on_each_pair's_order": {"agree": 0, "disagree": 0, "too_close_to_tell": 3}}, "PBE0-D3(BJ) against ωB97M-V": {"on_each_member's_sign": {"agree": 1, "disagree": 0, "too_close_to_tell": 2}, "on_each_pair's_order": {"agree": 1, "disagree": 0, "too_close_to_tell": 2}, "mean_difference": -0.03, "mean_absolute_difference_as_percent_of_the_mean_size": 45.0, "mean_absolute_difference_in_changes_between_members_as_percent_of_their_mean_size": null}, "r²SCAN-D4 against ωB97M-V": {"on_each_member's_sign": {"agree": 0, "disagree": 0, "too_close_to_tell": 3}, "on_each_pair's_order": {"agree": 1, "disagree": 0, "too_close_to_tell": 2}, "mean_difference": -0.07, "mean_absolute_difference_as_percent_of_the_mean_size": 105.0, "mean_absolute_difference_in_changes_between_members_as_percent_of_their_mean_size": null}, "B2GP-PLYP-D3(BJ) against ωB97M-V": {"on_each_member's_sign": {"agree": 2, "disagree": 0, "too_close_to_tell": 1}, "on_each_pair's_order": {"agree": 0, "disagree": 0, "too_close_to_tell": 3}, "mean_difference": -0.01, "mean_absolute_difference_as_percent_of_the_mean_size": 15.0, "mean_absolute_difference_in_changes_between_members_as_percent_of_their_mean_size": null}, "CCSD(T) against ωB97M-V": {"on_each_member's_sign": {"agree": 2, "disagree": 0, "too_close_to_tell": 1}, "on_each_pair's_order": {"agree": 0, "disagree": 0, "too_close_to_tell": 3}, "mean_difference": 0.06, "mean_absolute_difference_as_percent_of_the_mean_size": 90.0, "mean_absolute_difference_in_changes_between_members_as_percent_of_their_mean_size": null}}}, {"quantity": "the threshold at 0 K of dissociative ionisation, in eV", "methods_and_checks": ["A threshold is the least energy that an electron has to bring for the parts at rest, with no barrier or resonance calculated, and a negative one means that the step gives out energy. Single points in PySCF, in a triple-zeta basis with diffuse functions (quadruple zeta for CCSD(T)), on ωB97X-D3(BJ) structures, with a shared spin–orbit shift and, unless the value is vertical, zero-point energy. A member may never have been made. Each ion has the lowest form that any start reached. Other isomers weren't searched for, and may lie lower. The check that follows covers only the members that are marked as within it. On 16 measured thresholds of dissociative ionisation (of halomethanes, three hydrides and three carbonyls), ωB97M-V is off by a mean of 0.25 eV (2.1%), which passes the limit of 3% that was set beforehand, as do its trends."], "members": [{"member": "e⁻ + InF2Cl → InF2⁺ + Cl + 2 e⁻", "ωB97M-V": 12.61, "PBE0-D3(BJ)": 12.56, "r²SCAN-D4": 12.62, "B2GP-PLYP-D3(BJ)": 12.59, "CCSD(T)": 12.63}, {"member": "e⁻ + InFCl2 → InFCl⁺ + Cl + 2 e⁻", "ωB97M-V": 12.15, "PBE0-D3(BJ)": 12.1, "r²SCAN-D4": 12.19, "B2GP-PLYP-D3(BJ)": 12.11, "CCSD(T)": 12.17}, {"member": "e⁻ + InCl3 → InCl2⁺ + Cl + 2 e⁻", "ωB97M-V": 11.78, "PBE0-D3(BJ)": 11.73, "r²SCAN-D4": 11.84, "B2GP-PLYP-D3(BJ)": 11.72, "CCSD(T)": 11.8}], "agreement": {"margin": 0.05, "all methods": {"on_each_member's_sign": {"agree": 3, "disagree": 0}, "on_each_pair's_order": {"agree": 3, "disagree": 0}}, "PBE0-D3(BJ) against ωB97M-V": {"on_each_member's_sign": {"agree": 3, "disagree": 0}, "on_each_pair's_order": {"agree": 3, "disagree": 0}, "mean_difference": -0.05, "mean_absolute_difference_as_percent_of_the_mean_size": 0.4, "mean_absolute_difference_in_changes_between_members_as_percent_of_their_mean_size": 0.0}, "r²SCAN-D4 against ωB97M-V": {"on_each_member's_sign": {"agree": 3, "disagree": 0}, "on_each_pair's_order": {"agree": 3, "disagree": 0}, "mean_difference": 0.0367, "mean_absolute_difference_as_percent_of_the_mean_size": 0.3, "mean_absolute_difference_in_changes_between_members_as_percent_of_their_mean_size": 6.0}, "B2GP-PLYP-D3(BJ) against ωB97M-V": {"on_each_member's_sign": {"agree": 3, "disagree": 0}, "on_each_pair's_order": {"agree": 3, "disagree": 0}, "mean_difference": -0.04, "mean_absolute_difference_as_percent_of_the_mean_size": 0.3, "mean_absolute_difference_in_changes_between_members_as_percent_of_their_mean_size": 4.8}, "CCSD(T) against ωB97M-V": {"on_each_member's_sign": {"agree": 3, "disagree": 0}, "on_each_pair's_order": {"agree": 3, "disagree": 0}, "mean_difference": 0.02, "mean_absolute_difference_as_percent_of_the_mean_size": 0.2, "mean_absolute_difference_in_changes_between_members_as_percent_of_their_mean_size": 0.0}}}, {"quantity": "the threshold at 0 K of dissociative attachment, with the electron on what remains, in eV", "methods_and_checks": ["A threshold is the least energy that an electron has to bring for the parts at rest, with no barrier or resonance calculated, and a negative one means that the step gives out energy. Single points in PySCF, in a triple-zeta basis with diffuse functions (quadruple zeta for CCSD(T)), on ωB97X-D3(BJ) structures, with a shared spin–orbit shift and, unless the value is vertical, zero-point energy. A member may never have been made. Each ion has the lowest form that any start reached. Other isomers weren't searched for, and may lie lower. Thresholds of attachment aren't checked against measurements."], "members": [{"member": "e⁻ + InF2Cl → InF2⁻ + Cl", "ωB97M-V": 0.45, "PBE0-D3(BJ)": 0.46, "r²SCAN-D4": 0.5, "B2GP-PLYP-D3(BJ)": 0.33, "CCSD(T)": 0.4}, {"member": "e⁻ + InFCl2 → InFCl⁻ + Cl", "ωB97M-V": 0.41, "PBE0-D3(BJ)": 0.41, "r²SCAN-D4": 0.44, "B2GP-PLYP-D3(BJ)": 0.28, "CCSD(T)": 0.35}, {"member": "e⁻ + InCl3 → InCl2⁻ + Cl", "ωB97M-V": 0.38, "PBE0-D3(BJ)": 0.38, "r²SCAN-D4": 0.4, "B2GP-PLYP-D3(BJ)": 0.25, "CCSD(T)": 0.32}], "agreement": {"margin": 0.05, "all methods": {"on_each_member's_sign": {"agree": 3, "disagree": 0}, "on_each_pair's_order": {"agree": 1, "disagree": 0, "too_close_to_tell": 2}}, "PBE0-D3(BJ) against ωB97M-V": {"on_each_member's_sign": {"agree": 3, "disagree": 0}, "on_each_pair's_order": {"agree": 1, "disagree": 0, "too_close_to_tell": 2}, "mean_difference": 0.00333, "mean_absolute_difference_as_percent_of_the_mean_size": 0.8, "mean_absolute_difference_in_changes_between_members_as_percent_of_their_mean_size": null}, "r²SCAN-D4 against ωB97M-V": {"on_each_member's_sign": {"agree": 3, "disagree": 0}, "on_each_pair's_order": {"agree": 1, "disagree": 0, "too_close_to_tell": 2}, "mean_difference": 0.0333, "mean_absolute_difference_as_percent_of_the_mean_size": 8.1, "mean_absolute_difference_in_changes_between_members_as_percent_of_their_mean_size": null}, "B2GP-PLYP-D3(BJ) against ωB97M-V": {"on_each_member's_sign": {"agree": 3, "disagree": 0}, "on_each_pair's_order": {"agree": 1, "disagree": 0, "too_close_to_tell": 2}, "mean_difference": -0.127, "mean_absolute_difference_as_percent_of_the_mean_size": 30.6, "mean_absolute_difference_in_changes_between_members_as_percent_of_their_mean_size": null}, "CCSD(T) against ωB97M-V": {"on_each_member's_sign": {"agree": 3, "disagree": 0}, "on_each_pair's_order": {"agree": 1, "disagree": 0, "too_close_to_tell": 2}, "mean_difference": -0.0567, "mean_absolute_difference_as_percent_of_the_mean_size": 13.7, "mean_absolute_difference_in_changes_between_members_as_percent_of_their_mean_size": null}}}]}